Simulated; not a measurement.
{"material": "amorphous Ti₀.₈Ta₀.₂O₂.₁ on InSb", "family": "amorphous insulators on silicon, germanium and other cubic channels", "design": {"channel": "InSb", "host": "Ti", "guest": "Ta", "share": 0.2, "nitrogen": 0}, "what": "one cell of amorphous Ti₀.₈Ta₀.₂O₂.₁", "formula": "Ta6Ti24O63", "method": "Quenched from the melt with the learned potential PET-MAD, which also gave the vibrations, and relaxed with its cell in r²SCAN (our DFT code). The gap with vibrations is from one snapshot, so its difference from the gap at rest is noisy. A gap is at Γ. It passes over one filled level for every 20 anions, and up to as many empty ones that are spread over fewer than ten atoms. The number of empty levels that are passed over is 1 in r²SCAN, 0 in HSE06, and in dielectric-dependent PBE0 0 at rest and 2 in the snapshot. So those four gaps may not all end on the same level. With no empty level passed over in each, and the same filled ones, the gaps would be 3.38, 4.58, 5.25 and 5.06 eV. Our DFT code is version 0.2.0, and VASP is version 6.6.1, in our patched build r10. PET-MAD gives forces in two ways, as the gradient of its energy and by a quicker direct prediction, which needn't agree with it. This cell was quenched with the gradient, and the glasses in the method's own check against measurements with the direct forces. The optical permittivity is from r²SCAN in VASP.", "check_against_measurements": {"summary": "This method failed its check, against internal photoemission from one group on 12 channels and photoemission from seven groups on silicon. Between channels, a change in the insulator's conduction edge over the channel's valence edge was 0.68 eV off (root mean square), where 0.5 was allowed and predicting no change gives 0.70. A change of insulator was 0.69 eV off for electrons, against 0.64, and 0.87 for holes, against 0.92. Without silica, both were about twice as far off as predicting no change. Against internal photoemission, the conduction edges of insulators other than silica lay 0.5 eV too low on silicon, on average, and 0.5 eV too high on germanium. Barriers for holes were 0.7 eV too high on average, and Al₂O₃'s and HfO₂'s on silicon 0.9 to 2.3 eV too high. Nine of the alloy channels weren't compared, SiGe among them. The channel's gap, which the barrier for electrons subtracts, is unchecked, as are the density, the permittivity and the bonds.", "properties": {}}, "caveats": ["By our own rule, a cell is partly crystallised if its cations' strongest Bragg peak is over half a perfect crystal's. Glassy ones have 0.15 to 0.4 of it, and some lie between.", "The hybrid's gaps of these glasses can miss those of real films by about 2 eV either way. Silica's is 9.9 eV against a measured 8.9 (Afanas'ev and Stesmans, 2000)."], "quench_ps": 14.1, "partly_crystallised": false, "density_g_cm3": 3.861, "optical_permittivity_zz": 4.171, "gap_ev": {"r2scan": 3.505, "hse06": 4.576, "dielectric_dependent_pbe0": 5.246, "dielectric_dependent_pbe0_with_vibrations": 5.178}, "cations": {"Ta": {"anions_around": 5.5, "median_bond_angstrom": 1.932}, "Ti": {"anions_around": 4.875, "median_bond_angstrom": 1.857}}, "largest_force_left_ev_angstrom": 0.054, "structure_from_learned_potential": {"lattice_angstrom": [[11.176, 0.0, 0.0], [0.0, 11.176, 0.0], [0.0, 0.0, 11.176]], "sites_fractional": [["O", 0.6337, 0.3292, 0.746], ["Ta", 0.4199, 0.1134, 0.4309], ["O", 0.015, 0.5573, 0.8879], ["O", 0.03, 0.4079, 0.677], ["O", 0.473, 0.6354, 0.0852], ["O", 0.3869, 0.7097, 0.6036], ["O", 0.3264, 0.1155, 0.2937], ["O", 0.0964, 0.8276, 0.4902], ["Ti", 0.8757, 0.7348, 0.2356], ["Ti", 0.2668, 0.0498, 0.6692], ["Ti", 0.7651, 0.659, 0.5698], ["Ti", 0.0854, 0.9317, 0.3569], ["O", 0.2942, 0.2518, 0.475], ["O", 0.7227, 0.4045, 0.9869], ["O", 0.7026, 0.1591, 1.0], ["Ti", 0.0542, 0.6886, 0.9727], ["Ti", 0.5913, 0.1787, 0.7136], ["Ta", 0.169, 0.2358, 0.3504], ["O", 0.649, 0.7002, 0.6742], ["O", 0.2086, 0.6857, 0.0181], ["O", 0.6708, 0.1438, 0.5702], ["O", 0.0209, 0.8114, 0.8594], ["O", 0.3173, 0.0583, 0.8268], ["Ta", 0.6095, 0.4069, 0.4348], ["O", 0.1299, 0.9936, 0.0248], ["Ti", 0.518, 0.7937, 0.6556], ["Ti", 0.9813, 0.5505, 0.7299], ["Ti", 0.0088, 0.9616, 0.9342], ["O", 0.8713, 0.2899, 0.8157], ["O", 0.5283, 0.1231, 0.8568], ["O", 0.2642, 0.3544, 0.2543], ["O", 0.536, 0.7612, 0.3168], ["Ti", 0.7768, 0.2913, 0.1023], ["Ti", 0.2038, 0.3396, 0.1099], ["O", 0.2676, 0.4699, 0.6155], ["Ti", 0.7523, 0.4026, 0.8295], ["O", 0.1341, 0.1855, 0.1859], ["O", 0.1309, 0.6672, 0.6998], ["Ti", 0.3428, 0.5941, 0.993], ["O", 0.746, 0.0875, 0.7646], ["O", 0.0469, 0.3481, 0.3741], ["O", 0.5759, 0.8864, 0.5427], ["O", 0.1571, 0.933, 0.6967], ["O", 0.9271, 0.6765, 0.6201], ["Ti", 0.9735, 0.4512, 0.2634], ["O", 0.9045, 0.9145, 0.6427], ["O", 0.3298, 0.9993, 0.5233], ["O", 0.7248, 0.1545, 0.2164], ["O", 0.8038, 0.0386, 0.4382], ["O", 0.0938, 0.0891, 0.4058], ["Ti", 0.0325, 0.2594, 0.7449], ["O", 0.2929, 0.2054, 0.027], ["Ti", 0.574, 0.6382, 0.2135], ["Ti", 0.6927, 0.1532, 0.3827], ["O", 0.4915, 0.4106, 0.5568], ["O", 0.1888, 0.1922, 0.6871], ["O", 0.3674, 0.9805, 0.0561], ["O", 0.715, 0.5203, 0.5072], ["O", 0.9538, 0.871, 0.2904], ["O", 0.7271, 0.6685, 0.1868], ["O", 0.8165, 0.5285, 0.7476], ["Ta", 0.0455, 0.8166, 0.6449], ["Ti", 0.2723, 0.2245, 0.866], ["O", 0.1224, 0.2909, 0.8801], ["O", 0.9467, 0.6088, 0.3069], ["Ti", 0.7228, 0.0116, 0.1097], ["Ta", 0.8283, 0.065, 0.607], ["Ti", 0.6378, 0.8664, 0.3812], ["O", 0.5655, 0.4949, 0.3004], ["Ti", 0.8364, 0.1441, 0.9096], ["O", 0.4454, 0.1668, 0.6203], ["O", 0.7223, 0.9085, 0.2344], ["O", 0.0682, 0.4378, 0.1355], ["Ti", 0.3591, 0.335, 0.6173], ["O", 0.8318, 0.3942, 0.2171], ["O", 0.9069, 0.2367, 0.036], ["Ti", 0.2894, 0.6119, 0.6863], ["O", 0.1962, 0.9299, 0.242], ["O", 0.3605, 0.6044, 0.8301], ["O", 0.9529, 0.7282, 0.0906], ["O", 0.5339, 0.2474, 0.3937], ["O", 0.298, 0.4462, 0.0227], ["Ta", 0.4695, 0.9834, 0.9221], ["O", 0.8607, 0.9914, 0.0097], ["O", 0.475, 0.8685, 0.7996], ["Ti", 0.2416, 0.0496, 0.137], ["O", 0.7453, 0.3037, 0.4156], ["O", 0.5578, 0.0279, 0.3702], ["O", 0.6035, 0.9462, 0.0188], ["O", 0.9879, 0.0863, 0.8351], ["O", 0.37, 0.3229, 0.7822], ["O", 0.7559, 0.7606, 0.4412], ["O", 0.9454, 0.1762, 0.6142]]}, "structure_after_r2scan": {"lattice_angstrom": [[11.329, -0.075, -0.078], [-0.075, 11.22, 0.087], [-0.078, 0.087, 10.972]], "sites_fractional": [["O", 0.6327, 0.3291, 0.7494], ["Ta", 0.4206, 0.1164, 0.433], ["O", 0.0092, 0.5516, 0.8855], ["O", 0.0335, 0.4049, 0.6685], ["O", 0.4737, 0.6487, 0.0835], ["O", 0.3857, 0.7194, 0.5998], ["O", 0.3219, 0.1178, 0.2947], ["O", 0.0961, 0.8276, 0.4913], ["Ti", 0.8822, 0.7326, 0.2295], ["Ti", 0.2574, 0.0427, 0.6719], ["Ti", 0.7608, 0.6511, 0.5843], ["Ti", 0.0821, 0.9317, 0.3568], ["O", 0.2936, 0.253, 0.4781], ["O", 0.7345, 0.4051, 0.9845], ["O", 0.7053, 0.1606, 0.9975], ["Ti", 0.0565, 0.6839, 0.9662], ["Ti", 0.5941, 0.1783, 0.7136], ["Ta", 0.1679, 0.234, 0.3508], ["O", 0.6421, 0.6901, 0.6843], ["O", 0.2104, 0.6855, 0.0083], ["O", 0.676, 0.1508, 0.5703], ["O", 0.0181, 0.8082, 0.8552], ["O", 0.3177, 0.0593, 0.8273], ["Ta", 0.6103, 0.4104, 0.4255], ["O", 0.1244, 0.9938, 0.0257], ["Ti", 0.5185, 0.7911, 0.6643], ["Ti", 0.9854, 0.5457, 0.7232], ["Ti", 0.001, 0.9541, 0.9404], ["O", 0.8718, 0.2863, 0.8114], ["O", 0.5289, 0.119, 0.8563], ["O", 0.265, 0.3542, 0.2552], ["O", 0.5464, 0.7629, 0.3258], ["Ti", 0.7828, 0.2905, 0.1027], ["Ti", 0.2051, 0.3426, 0.1082], ["O", 0.2757, 0.4764, 0.6046], ["Ti", 0.7572, 0.4001, 0.8245], ["O", 0.1313, 0.1879, 0.1843], ["O", 0.1309, 0.6621, 0.699], ["Ti", 0.3455, 0.5986, 0.9906], ["O", 0.7454, 0.0811, 0.7668], ["O", 0.0514, 0.347, 0.376], ["O", 0.5837, 0.8917, 0.5607], ["O", 0.1577, 0.9237, 0.7048], ["O", 0.9277, 0.6754, 0.6191], ["Ti", 0.9811, 0.4522, 0.2625], ["O", 0.9056, 0.9112, 0.6445], ["O", 0.3326, 0.0031, 0.5307], ["O", 0.7257, 0.156, 0.2179], ["O", 0.7866, 0.0271, 0.4407], ["O", 0.0932, 0.087, 0.4093], ["Ti", 0.0304, 0.2568, 0.7393], ["O", 0.289, 0.2063, 0.027], ["Ti", 0.5781, 0.6499, 0.2129], ["Ti", 0.6853, 0.1554, 0.3845], ["O", 0.4964, 0.4185, 0.5501], ["O", 0.1766, 0.1818, 0.6886], ["O", 0.3628, 0.9825, 0.0605], ["O", 0.7138, 0.5233, 0.5001], ["O", 0.9499, 0.8716, 0.2875], ["O", 0.7311, 0.6769, 0.1833], ["O", 0.8187, 0.5243, 0.7332], ["Ta", 0.0412, 0.8123, 0.6477], ["Ti", 0.2652, 0.2227, 0.8623], ["O", 0.1182, 0.2893, 0.8779], ["O", 0.9529, 0.609, 0.3043], ["Ti", 0.7199, 0.0136, 0.1135], ["Ta", 0.8244, 0.0589, 0.6094], ["Ti", 0.6473, 0.8707, 0.3946], ["O", 0.5685, 0.4992, 0.2874], ["Ti", 0.8378, 0.1417, 0.9105], ["O", 0.4555, 0.1786, 0.6147], ["O", 0.7193, 0.9133, 0.2413], ["O", 0.0731, 0.4421, 0.1323], ["Ti", 0.3661, 0.342, 0.6103], ["O", 0.841, 0.3949, 0.2163], ["O", 0.9098, 0.2341, 0.0385], ["Ti", 0.2901, 0.616, 0.6795], ["O", 0.1931, 0.9298, 0.2452], ["O", 0.3646, 0.6035, 0.8246], ["O", 0.9606, 0.7323, 0.0837], ["O", 0.5321, 0.2501, 0.3874], ["O", 0.3019, 0.4504, 0.0232], ["Ta", 0.4657, 0.9823, 0.9259], ["O", 0.8559, 0.9883, 0.0152], ["O", 0.4714, 0.8625, 0.8098], ["Ti", 0.2398, 0.0517, 0.138], ["O", 0.7413, 0.3065, 0.4095], ["O", 0.5523, 0.0289, 0.3771], ["O", 0.5975, 0.9475, 0.0265], ["O", 0.9831, 0.0791, 0.8384], ["O", 0.3611, 0.3219, 0.7784], ["O", 0.7549, 0.7626, 0.4593], ["O", 0.94, 0.1707, 0.6098]]}, "run_times": ["r²SCAN and HSE06 on the channel's crystal in our DFT code (8 atoms): 59 s on 16 vCPUs (AMD EPYC).", "melt and quench of the insulator on the channel with PET-MAD, 10 runs (286 atoms): 699 to 1,769 s each on 16 vCPUs (AMD EPYC, Intel Xeon).", "r²SCAN relaxation of the stack in our DFT code, 10 runs (286 atoms): 529 to 2,100 s each on 16 vCPUs (AMD EPYC, Intel Xeon).", "melt, quench and vibrations of the glass with PET-MAD, on its energy's gradient, 6 runs (93 atoms): 1,934 to 2,154 s each on 4 vCPUs (Intel Xeon).", "r²SCAN relaxation of the glass in our DFT code, 6 runs (93 atoms): 143 to 444 s each on 16 vCPUs (AMD EPYC, Intel Xeon).", "levels of the glass in our DFT code, once with HSE06 and twice with dielectric-dependent PBE0, 6 runs (93 atoms): 207 to 388 s each on 16 vCPUs (AMD EPYC, Intel Xeon)."]}